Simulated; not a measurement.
{"material": "amorphous Al₀.₇Ti₀.₃O₁.₆₅ on Ge", "family": "amorphous insulators on silicon, germanium and other cubic channels", "design": {"channel": "Ge", "host": "Al", "guest": "Ti", "share": 0.3, "nitrogen": 0}, "what": "one periodic stack of amorphous Al₀.₇Ti₀.₃O₁.₆₅ and Ge(001), with two interfaces", "formula": "Al38Ti16Ge88O105", "method": "A stack is periodic, with two abrupt interfaces on Ge(001), and has no native oxide, interlayer, hydrogen or fixed charge. The insulator has just enough extra anions to take the electrons of the faces' cut bonds. The insulator was melted and quenched between the faces by the learned potential PET-MAD, with every mass set to 25 u, under restraints that keep the channel whole, its back bonds free of anions, the anions apart and the film unpolarised. Then r²SCAN relaxed it for up to about eight steps at one k-point, with the channel's inner planes held, and lined up the two sides by the potentials at their atoms. The insulator's edges are medians over 6 cells of the glass alone, which PET-MAD quenched and r²SCAN relaxed. They are from PBE0 with 1/ε∞ of exact exchange, in one snapshot of PET-MAD's zero-point and 300 K vibrations. The channel's edges are HSE06's at r²SCAN's lattice, with the valence edge raised as spin–orbit coupling raises r²SCAN's. The code is our DFT code, but for the channel's lattice and spin–orbit shift and the glass's ε∞, which are VASP's.", "check_against_measurements": {"summary": "This method failed its check, against internal photoemission from one group on 12 channels and photoemission from seven groups on silicon. Between channels, a change in the insulator's conduction edge over the channel's valence edge was 0.68 eV off (root mean square), where 0.5 was allowed and predicting no change gives 0.70. A change of insulator was 0.69 eV off for electrons, against 0.64, and 0.87 for holes, against 0.92. Without silica, both were about twice as far off as predicting no change. Against internal photoemission, the conduction edges of insulators other than silica lay 0.5 eV too low on silicon, on average, and 0.5 eV too high on germanium. Barriers for holes were 0.7 eV too high on average, and Al₂O₃'s and HfO₂'s on silicon 0.9 to 2.3 eV too high. Nine of the alloy channels weren't compared, SiGe among them. The channel's gap, which the barrier for electrons subtracts, is unchecked, as are the density, the permittivity and the bonds.", "properties": {}}, "caveats": ["The potential feels no long-range field, and it sets where the ions near the interface end up, and so the interface's dipole. Melting eight pairs again in r²SCAN moved their mean barriers by up to 0.7 eV, and the standard errors leave that out.", "A stack has a gap if r²SCAN gives it over 0.3 eV at its one k-point. The others are averaged in, and the mean is unsound if they are the majority.", "By our own rule, a cell is partly crystallised if its cations' strongest Bragg peak is over half a perfect crystal's. Glassy ones have 0.15 to 0.4 of it, and some lie between.", "The hybrid's gaps of these glasses can miss those of real films by about 2 eV either way. Silica's is 9.9 eV against a measured 8.9 (Afanas'ev and Stesmans, 2000)."], "against_photoemission": "This very pair wasn't compared. In the check's Al₂O₃ on Ge, the insulator's conduction edge over the channel's valence edge is 0.58 eV above one group's measured value, and the barrier for holes is 0.48 eV above what follows from that group's gap of the insulator. This design may miss by another amount.", "this_stack": {"electron_barrier_ev": 1.883, "hole_barrier_ev": 3.556, "r2scan_gap_at_one_k_point_ev": 0.957}, "mean_of_all_stacks": {"electron_barrier_ev": 2.019, "hole_barrier_ev": 3.42, "percent_with_a_gap": 90.0}, "partly_crystallised": false, "strongest_bragg_peak_of_the_cations": 0.289, "mean_atom_of_the_channel_faces": {"bonds_to_insulator_anions": 2.062, "bonds_to_insulator_cations": 0.062, "bonds_along_the_face": 0.0, "share_with_under_four_bonds": 0.0}, "largest_force_left_ev_angstrom": 0.095, "quench_ps": 15.0, "structure_from_learned_potential": {"lattice_angstrom": [[11.361, 0.0, 0.0], [0.0, 11.361, 0.0], [0.0, 0.0, 32.19]], "sites_fractional": [["Ge", 0.9967, 0.9784, 0.4475], ["Ge", 0.2831, 0.2847, 0.4451], ["Ge", 0.0252, 0.5229, 0.4279], ["Ge", 0.2573, 0.7731, 0.4418], ["Ge", 0.4895, 0.9815, 0.4457], ["Ge", 0.7325, 0.2717, 0.4435], ["Ge", 0.4957, 0.4949, 0.4395], ["Ge", 0.7769, 0.776, 0.4323], ["Ge", 0.1382, 0.3702, 0.3953], ["Ge", 0.3836, 0.1301, 0.4027], ["Ge", 0.1283, 0.8832, 0.3961], ["Ge", 0.3767, 0.6359, 0.3998], ["Ge", 0.6264, 0.3841, 0.3929], ["Ge", 0.8738, 0.1313, 0.4071], ["Ge", 0.6265, 0.8877, 0.396], ["Ge", 0.8776, 0.6304, 0.3902], ["Ge", 0.9999, 0.2454, 0.3564], ["Ge", 0.2556, 0.01, 0.3551], ["Ge", 0.0065, 0.7576, 0.3512], ["Ge", 0.2569, 0.5055, 0.3535], ["Ge", 0.5006, 0.251, 0.3538], ["Ge", 0.7577, 0.0109, 0.355], ["Ge", 0.504, 0.753, 0.3541], ["Ge", 0.7513, 0.5037, 0.3505], ["Ge", 0.125, 0.125, 0.3088], ["Ge", 0.375, 0.375, 0.3088], ["Ge", 0.125, 0.625, 0.3088], ["Ge", 0.375, 0.875, 0.3088], ["Ge", 0.625, 0.125, 0.3088], ["Ge", 0.875, 0.375, 0.3088], ["Ge", 0.625, 0.625, 0.3088], ["Ge", 0.875, 0.875, 0.3088], ["Ge", 0.0, 0.0, 0.2647], ["Ge", 0.25, 0.25, 0.2647], ["Ge", 0.0, 0.5, 0.2647], ["Ge", 0.25, 0.75, 0.2647], ["Ge", 0.5, 0.0, 0.2647], ["Ge", 0.75, 0.25, 0.2647], ["Ge", 0.5, 0.5, 0.2647], ["Ge", 0.75, 0.75, 0.2647], ["Ge", 0.125, 0.375, 0.2206], ["Ge", 0.375, 0.125, 0.2206], ["Ge", 0.125, 0.875, 0.2206], ["Ge", 0.375, 0.625, 0.2206], ["Ge", 0.625, 0.375, 0.2206], ["Ge", 0.875, 0.125, 0.2206], ["Ge", 0.625, 0.875, 0.2206], ["Ge", 0.875, 0.625, 0.2206], ["Ge", 0.0, 0.25, 0.1765], ["Ge", 0.25, 0.0, 0.1765], ["Ge", 0.0, 0.75, 0.1765], ["Ge", 0.25, 0.5, 0.1765], ["Ge", 0.5, 0.25, 0.1765], ["Ge", 0.75, 0.0, 0.1765], ["Ge", 0.5, 0.75, 0.1765], ["Ge", 0.75, 0.5, 0.1765], ["Ge", 0.125, 0.125, 0.1323], ["Ge", 0.375, 0.375, 0.1323], ["Ge", 0.125, 0.625, 0.1323], ["Ge", 0.375, 0.875, 0.1323], ["Ge", 0.625, 0.125, 0.1323], ["Ge", 0.875, 0.375, 0.1323], ["Ge", 0.625, 0.625, 0.1323], ["Ge", 0.875, 0.875, 0.1323], ["Ge", 0.0059, 0.9964, 0.0869], ["Ge", 0.2514, 0.2454, 0.0877], ["Ge", 0.997, 0.5042, 0.0877], ["Ge", 0.2467, 0.7509, 0.0871], ["Ge", 0.5048, 0.9988, 0.0859], ["Ge", 0.7485, 0.2484, 0.0877], ["Ge", 0.4986, 0.5062, 0.0884], ["Ge", 0.7482, 0.7471, 0.0861], ["Ge", 0.1198, 0.3716, 0.0469], ["Ge", 0.3771, 0.1229, 0.0421], ["Ge", 0.1252, 0.8682, 0.0395], ["Ge", 0.3773, 0.6336, 0.0433], ["Ge", 0.6253, 0.3838, 0.0461], ["Ge", 0.8747, 0.1175, 0.0452], ["Ge", 0.6258, 0.869, 0.0397], ["Ge", 0.8688, 0.6194, 0.0406], ["Ge", 0.9698, 0.2727, 0.0041], ["Ge", 0.2676, 0.9837, 0.9974], ["Ge", 0.9854, 0.7473, 0.9945], ["Ge", 0.2668, 0.4796, 0.0062], ["Ge", 0.4898, 0.2743, 0.0033], ["Ge", 0.7864, 0.9642, 0.9996], ["Ge", 0.4748, 0.7722, 0.9936], ["Ge", 0.7541, 0.4829, 0.9946], ["Ti", 0.6272, 0.8205, 0.7681], ["O", 0.6152, 0.1678, 0.7597], ["Al", 0.519, 0.7859, 0.8477], ["O", 0.3787, 0.5543, 0.7155], ["O", 0.6394, 0.5518, 0.6972], ["Ti", 0.5236, 0.2573, 0.5973], ["O", 0.2331, 0.2612, 0.4969], ["O", 0.9809, 0.1464, 0.5707], ["O", 0.8909, 0.3102, 0.8404], ["Al", 0.389, 0.4168, 0.7484], ["O", 0.5487, 0.394, 0.6346], ["Al", 0.0315, 0.251, 0.6095], ["Al", 0.1857, 0.1504, 0.9152], ["O", 0.9935, 0.5034, 0.4814], ["Ti", 0.4573, 0.1165, 0.7678], ["Al", 0.3279, 0.8133, 0.6386], ["O", 0.7842, 0.5222, 0.6247], ["Al", 0.7596, 0.2367, 0.8532], ["Ti", 0.0905, 0.5492, 0.9147], ["O", 0.134, 0.5666, 0.7232], ["Al", 0.2474, 0.5999, 0.62], ["O", 0.2907, 0.2649, 0.9131], ["Al", 0.4319, 0.4769, 0.6666], ["O", 0.2055, 0.0727, 0.5601], ["Al", 0.9163, 0.3883, 0.5062], ["O", 0.6091, 0.6734, 0.8704], ["O", 0.8857, 0.8581, 0.9771], ["O", 0.5653, 0.5666, 0.5638], ["O", 0.2903, 0.4575, 0.6384], ["Al", 0.3236, 0.984, 0.8436], ["O", 0.8317, 0.7958, 0.8391], ["O", 0.372, 0.2156, 0.6256], ["O", 0.6838, 0.0463, 0.6828], ["Al", 0.7679, 0.6704, 0.6054], ["O", 0.7916, 0.23, 0.9075], ["O", 0.9182, 0.694, 0.6128], ["O", 0.2352, 0.7046, 0.6625], ["O", 0.829, 0.161, 0.7241], ["O", 0.5528, 0.9967, 0.4956], ["O", 0.6287, 0.2894, 0.8355], ["O", 0.4757, 0.6106, 0.644], ["O", 0.3707, 0.8833, 0.453], ["Ti", 0.4998, 0.9409, 0.5495], ["O", 0.1282, 0.6343, 0.4431], ["O", 0.1578, 0.1531, 0.7952], ["O", 0.376, 0.8411, 0.8539], ["O", 0.6107, 0.205, 0.4672], ["Al", 0.6298, 0.66, 0.5221], ["O", 0.5252, 0.4617, 0.7716], ["O", 0.7309, 0.7208, 0.4813], ["O", 0.7457, 0.0855, 0.837], ["O", 0.6342, 0.7717, 0.7173], ["Al", 0.5068, 0.6832, 0.5935], ["O", 0.4838, 0.7575, 0.7932], ["O", 0.5819, 0.2477, 0.9623], ["O", 0.5724, 0.0897, 0.8977], ["O", 0.211, 0.519, 0.5204], ["O", 0.932, 0.1842, 0.6515], ["Ti", 0.8302, 0.9454, 0.8219], ["O", 0.7399, 0.0392, 0.9572], ["O", 0.9977, 0.6941, 0.5273], ["Al", 0.2487, 0.3811, 0.5373], ["Ti", 0.039, 0.2017, 0.6979], ["O", 0.3924, 0.3795, 0.5561], ["O", 0.6069, 0.3158, 0.5477], ["Al", 0.4057, 0.9041, 0.7193], ["O", 0.8972, 0.8525, 0.4609], ["Ti", 0.8529, 0.035, 0.565], ["Al", 0.9457, 0.269, 0.9111], ["O", 0.3705, 0.8794, 0.9768], ["Ti", 0.0935, 0.1799, 0.5259], ["Al", 0.7107, 0.0596, 0.7365], ["O", 0.8864, 0.8948, 0.543], ["O", 0.0334, 0.6633, 0.95], ["O", 0.6945, 0.66, 0.7847], ["O", 0.0454, 0.4695, 0.7991], ["O", 0.5312, 0.9568, 0.7475], ["O", 0.2215, 0.5081, 0.9534], ["Al", 0.6448, 0.0164, 0.6308], ["Ti", 0.338, 0.4126, 0.9199], ["O", 0.9203, 0.4362, 0.5578], ["O", 0.2156, 0.0522, 0.8715], ["O", 0.4486, 0.8264, 0.674], ["O", 0.7612, 0.9378, 0.7669], ["Al", 0.5202, 0.4418, 0.5364], ["O", 0.8642, 0.3745, 0.9826], ["O", 0.8107, 0.5395, 0.848], ["Al", 0.1138, 0.6188, 0.4997], ["O", 0.0905, 0.0698, 0.7193], ["Ti", 0.9402, 0.4603, 0.8461], ["Al", 0.5789, 0.5908, 0.9196], ["Al", 0.5943, 0.0462, 0.8489], ["O", 0.429, 0.27, 0.7741], ["O", 0.5148, 0.7064, 0.9476], ["O", 0.1283, 0.848, 0.576], ["Al", 0.6666, 0.152, 0.9327], ["O", 0.0266, 0.2291, 0.9564], ["Al", 0.6511, 0.5365, 0.7532], ["Ti", 0.2624, 0.0971, 0.6121], ["O", 0.108, 0.5961, 0.5963], ["O", 0.2479, 0.664, 0.8083], ["O", 0.3793, 0.3814, 0.9833], ["O", 0.3982, 0.3458, 0.6972], ["Al", 0.1964, 0.0471, 0.7599], ["O", 0.2816, 0.9607, 0.6367], ["O", 0.545, 0.7778, 0.5449], ["O", 0.0592, 0.597, 0.8622], ["Al", 0.8202, 0.316, 0.7306], ["O", 0.9913, 0.255, 0.4946], ["Al", 0.5919, 0.3207, 0.7856], ["Al", 0.3255, 0.7916, 0.7961], ["Al", 0.7759, 0.1757, 0.6651], ["Ti", 0.1938, 0.9112, 0.5321], ["O", 0.6413, 0.7337, 0.626], ["Al", 0.0348, 0.7281, 0.5802], ["O", 0.0119, 0.391, 0.6339], ["O", 0.7006, 0.5374, 0.9479], ["O", 0.7293, 0.3981, 0.7623], ["O", 0.1723, 0.3103, 0.7061], ["O", 0.055, 0.1888, 0.8835], ["O", 0.1374, 0.2999, 0.566], ["O", 0.2549, 0.4355, 0.7789], ["Ti", 0.1903, 0.5318, 0.8254], ["O", 0.3485, 0.9154, 0.5426], ["O", 0.7543, 0.3289, 0.6801], ["O", 0.5543, 0.5359, 0.49], ["O", 0.974, 0.0042, 0.8263], ["O", 0.3944, 0.3884, 0.459], ["O", 0.2387, 0.4855, 0.878], ["Ti", 0.1133, 0.4276, 0.7458], ["O", 0.9724, 0.3367, 0.7307], ["O", 0.0847, 0.0159, 0.4937], ["O", 0.7474, 0.1057, 0.5333], ["O", 0.7647, 0.6773, 0.5511], ["O", 0.4761, 0.4787, 0.9083], ["Ti", 0.9524, 0.5072, 0.6054], ["Al", 0.2771, 0.3098, 0.6629], ["O", 0.4502, 0.0641, 0.8228], ["Al", 0.6825, 0.4485, 0.6568], ["O", 0.621, 0.8965, 0.8341], ["O", 0.5332, 0.9446, 0.6049], ["O", 0.2517, 0.9349, 0.7967], ["O", 0.787, 0.3752, 0.4785], ["O", 0.5015, 0.1251, 0.5579], ["Al", 0.7419, 0.6709, 0.8381], ["Al", 0.262, 0.6563, 0.7141], ["O", 0.9869, 0.4247, 0.9047], ["O", 0.1994, 0.7742, 0.4948], ["O", 0.1546, 0.1953, 0.6423], ["O", 0.3473, 0.7137, 0.5954], ["Al", 0.0897, 0.1018, 0.8397], ["O", 0.7886, 0.9973, 0.6135], ["O", 0.203, 0.0558, 0.9569], ["Al", 0.6117, 0.169, 0.5205], ["Al", 0.5685, 0.7018, 0.6749], ["Al", 0.8585, 0.7637, 0.5171], ["O", 0.3076, 0.7913, 0.739], ["O", 0.6472, 0.1782, 0.6235], ["O", 0.3365, 0.0477, 0.7316]]}, "structure_after_r2scan": {"lattice_angstrom": [[11.361, 0.0, 0.0], [0.0, 11.361, 0.0], [0.0, 0.0, 32.19]], "sites_fractional": [["Ge", 0.991, 0.9733, 0.4475], ["Ge", 0.2792, 0.2822, 0.4437], ["Ge", 0.0223, 0.5211, 0.4275], ["Ge", 0.254, 0.7703, 0.4419], ["Ge", 0.4846, 0.976, 0.4444], ["Ge", 0.7292, 0.2659, 0.4429], ["Ge", 0.4914, 0.4884, 0.4381], ["Ge", 0.7728, 0.7742, 0.4327], ["Ge", 0.1349, 0.3696, 0.3947], ["Ge", 0.381, 0.1272, 0.4029], ["Ge", 0.125, 0.8804, 0.3967], ["Ge", 0.3749, 0.6337, 0.4005], ["Ge", 0.625, 0.3798, 0.3926], ["Ge", 0.8722, 0.1286, 0.4075], ["Ge", 0.6244, 0.8854, 0.3957], ["Ge", 0.8738, 0.6285, 0.391], ["Ge", 0.9979, 0.2433, 0.3556], ["Ge", 0.2531, 0.0075, 0.3547], ["Ge", 0.0041, 0.7551, 0.3512], ["Ge", 0.256, 0.5046, 0.3531], ["Ge", 0.498, 0.2483, 0.3531], ["Ge", 0.7567, 0.0093, 0.3545], ["Ge", 0.502, 0.7501, 0.3536], ["Ge", 0.7491, 0.5018, 0.3501], ["Ge", 0.125, 0.125, 0.3088], ["Ge", 0.375, 0.375, 0.3088], ["Ge", 0.125, 0.625, 0.3088], ["Ge", 0.375, 0.875, 0.3088], ["Ge", 0.625, 0.125, 0.3088], ["Ge", 0.875, 0.375, 0.3088], ["Ge", 0.625, 0.625, 0.3088], ["Ge", 0.875, 0.875, 0.3088], ["Ge", 0.0, 0.0, 0.2647], ["Ge", 0.25, 0.25, 0.2647], ["Ge", 0.0, 0.5, 0.2647], ["Ge", 0.25, 0.75, 0.2647], ["Ge", 0.5, 0.0, 0.2647], ["Ge", 0.75, 0.25, 0.2647], ["Ge", 0.5, 0.5, 0.2647], ["Ge", 0.75, 0.75, 0.2647], ["Ge", 0.125, 0.375, 0.2206], ["Ge", 0.375, 0.125, 0.2206], ["Ge", 0.125, 0.875, 0.2206], ["Ge", 0.375, 0.625, 0.2206], ["Ge", 0.625, 0.375, 0.2206], ["Ge", 0.875, 0.125, 0.2206], ["Ge", 0.625, 0.875, 0.2206], ["Ge", 0.875, 0.625, 0.2206], ["Ge", 0.0, 0.25, 0.1765], ["Ge", 0.25, 0.0, 0.1765], ["Ge", 0.0, 0.75, 0.1765], ["Ge", 0.25, 0.5, 0.1765], ["Ge", 0.5, 0.25, 0.1765], ["Ge", 0.75, 0.0, 0.1765], ["Ge", 0.5, 0.75, 0.1765], ["Ge", 0.75, 0.5, 0.1765], ["Ge", 0.125, 0.125, 0.1323], ["Ge", 0.375, 0.375, 0.1323], ["Ge", 0.125, 0.625, 0.1323], ["Ge", 0.375, 0.875, 0.1323], ["Ge", 0.625, 0.125, 0.1323], ["Ge", 0.875, 0.375, 0.1323], ["Ge", 0.625, 0.625, 0.1323], ["Ge", 0.875, 0.875, 0.1323], ["Ge", 0.0054, 0.9959, 0.0872], ["Ge", 0.251, 0.2449, 0.0881], ["Ge", 0.9989, 0.5009, 0.0881], ["Ge", 0.2477, 0.7491, 0.0876], ["Ge", 0.5049, 0.9976, 0.0867], ["Ge", 0.7488, 0.2474, 0.0882], ["Ge", 0.4988, 0.5049, 0.089], ["Ge", 0.7489, 0.7456, 0.0873], ["Ge", 0.1178, 0.3669, 0.0457], ["Ge", 0.3756, 0.1201, 0.043], ["Ge", 0.1251, 0.866, 0.04], ["Ge", 0.3756, 0.629, 0.0431], ["Ge", 0.6229, 0.3802, 0.0468], ["Ge", 0.8729, 0.1158, 0.045], ["Ge", 0.6249, 0.8656, 0.0412], ["Ge", 0.8681, 0.6162, 0.0422], ["Ge", 0.9668, 0.2685, 0.0033], ["Ge", 0.2681, 0.9796, 0.9991], ["Ge", 0.9838, 0.7438, 0.9967], ["Ge", 0.2661, 0.4739, 0.0064], ["Ge", 0.4887, 0.2691, 0.0046], ["Ge", 0.7831, 0.96, 0.0011], ["Ge", 0.4755, 0.7676, 0.9948], ["Ge", 0.7527, 0.4809, 0.997], ["Ti", 0.6254, 0.8034, 0.7678], ["O", 0.612, 0.1522, 0.761], ["Al", 0.5163, 0.7723, 0.8481], ["O", 0.3757, 0.542, 0.715], ["O", 0.6374, 0.5329, 0.6952], ["Ti", 0.5105, 0.251, 0.5941], ["O", 0.2261, 0.2568, 0.4957], ["O", 0.9748, 0.1423, 0.5699], ["O", 0.8935, 0.2968, 0.8478], ["Al", 0.3875, 0.4046, 0.7472], ["O", 0.543, 0.3861, 0.6328], ["Al", 0.0336, 0.2418, 0.609], ["Al", 0.1867, 0.1382, 0.9151], ["O", 0.9897, 0.4998, 0.4811], ["Ti", 0.4539, 0.1042, 0.7678], ["Al", 0.3235, 0.8032, 0.6377], ["O", 0.7804, 0.5056, 0.6233], ["Al", 0.7561, 0.2244, 0.8546], ["Ti", 0.088, 0.5432, 0.9165], ["O", 0.1305, 0.5542, 0.724], ["Al", 0.2438, 0.5895, 0.6192], ["O", 0.2907, 0.2541, 0.9145], ["Al", 0.4304, 0.4658, 0.6653], ["O", 0.1969, 0.0649, 0.559], ["Al", 0.9119, 0.3839, 0.5049], ["O", 0.6081, 0.6613, 0.8708], ["O", 0.8847, 0.8545, 0.9796], ["O", 0.5607, 0.5558, 0.5627], ["O", 0.286, 0.4476, 0.6381], ["Al", 0.3223, 0.9693, 0.8435], ["O", 0.828, 0.7831, 0.8381], ["O", 0.3662, 0.2079, 0.6244], ["O", 0.6687, 0.0328, 0.6825], ["Al", 0.762, 0.6528, 0.6038], ["O", 0.7866, 0.2145, 0.909], ["O", 0.9111, 0.6813, 0.6125], ["O", 0.2317, 0.6938, 0.662], ["O", 0.822, 0.1381, 0.7229], ["O", 0.5481, 0.9929, 0.4951], ["O", 0.6321, 0.2834, 0.8343], ["O", 0.4685, 0.6015, 0.6431], ["O", 0.3667, 0.8796, 0.4557], ["Ti", 0.4933, 0.9302, 0.5475], ["O", 0.126, 0.6305, 0.4435], ["O", 0.1589, 0.1382, 0.7955], ["O", 0.3741, 0.8272, 0.8545], ["O", 0.6073, 0.196, 0.4654], ["Al", 0.6248, 0.6501, 0.5208], ["O", 0.525, 0.4478, 0.7702], ["O", 0.7238, 0.7197, 0.4815], ["O", 0.7433, 0.0732, 0.8371], ["O", 0.6263, 0.7523, 0.7173], ["Al", 0.5008, 0.6724, 0.5919], ["O", 0.4818, 0.7434, 0.7936], ["O", 0.5793, 0.2363, 0.9637], ["O", 0.5689, 0.0814, 0.8967], ["O", 0.2041, 0.5144, 0.521], ["O", 0.9427, 0.1722, 0.6529], ["Ti", 0.8284, 0.9329, 0.8213], ["O", 0.7259, 0.022, 0.9577], ["O", 0.9919, 0.6923, 0.5272], ["Al", 0.2432, 0.3758, 0.5363], ["Ti", 0.0468, 0.1885, 0.6978], ["O", 0.3865, 0.3734, 0.5552], ["O", 0.5973, 0.3043, 0.5445], ["Al", 0.4059, 0.8904, 0.7186], ["O", 0.8908, 0.8505, 0.4632], ["Ti", 0.8458, 0.0353, 0.5657], ["Al", 0.9426, 0.2576, 0.908], ["O", 0.3728, 0.8768, 0.979], ["Ti", 0.0892, 0.1744, 0.5238], ["Al", 0.6989, 0.041, 0.7356], ["O", 0.8671, 0.8871, 0.5485], ["O", 0.0294, 0.6551, 0.9519], ["O", 0.6924, 0.6427, 0.7843], ["O", 0.0442, 0.4529, 0.8002], ["O", 0.5318, 0.9428, 0.7472], ["O", 0.2203, 0.4996, 0.9529], ["Al", 0.6321, 0.0167, 0.6299], ["Ti", 0.3366, 0.4028, 0.9199], ["O", 0.9182, 0.4262, 0.557], ["O", 0.2158, 0.0377, 0.8719], ["O", 0.4458, 0.8165, 0.6726], ["O", 0.7563, 0.9215, 0.7666], ["Al", 0.5148, 0.4331, 0.5341], ["O", 0.8614, 0.3734, 0.985], ["O", 0.8124, 0.5283, 0.8484], ["Al", 0.1077, 0.6143, 0.4995], ["O", 0.0918, 0.0539, 0.7197], ["Ti", 0.9429, 0.4513, 0.8481], ["Al", 0.5778, 0.5845, 0.9212], ["Al", 0.5924, 0.0317, 0.8487], ["O", 0.4269, 0.2572, 0.7737], ["O", 0.5135, 0.7016, 0.9484], ["O", 0.1196, 0.841, 0.577], ["Al", 0.661, 0.1399, 0.9334], ["O", 0.0168, 0.2212, 0.9554], ["Al", 0.6509, 0.5204, 0.751], ["Ti", 0.2627, 0.0865, 0.6097], ["O", 0.1029, 0.588, 0.5965], ["O", 0.2449, 0.651, 0.8082], ["O", 0.3773, 0.3748, 0.9843], ["O", 0.3972, 0.3343, 0.6961], ["Al", 0.1952, 0.0315, 0.7602], ["O", 0.2803, 0.9518, 0.6359], ["O", 0.537, 0.7664, 0.5432], ["O", 0.0594, 0.5847, 0.8626], ["Al", 0.8178, 0.2945, 0.7272], ["O", 0.9845, 0.249, 0.4936], ["Al", 0.5921, 0.3071, 0.7841], ["Al", 0.3237, 0.777, 0.7955], ["Al", 0.7871, 0.1451, 0.664], ["Ti", 0.1861, 0.9027, 0.5329], ["O", 0.6377, 0.7197, 0.6245], ["Al", 0.0283, 0.7189, 0.5806], ["O", 0.0107, 0.3809, 0.6336], ["O", 0.6993, 0.5337, 0.95], ["O", 0.7281, 0.38, 0.7589], ["O", 0.174, 0.2998, 0.7061], ["O", 0.0574, 0.1749, 0.8837], ["O", 0.1357, 0.2907, 0.5655], ["O", 0.253, 0.4209, 0.7782], ["Ti", 0.1898, 0.5173, 0.8253], ["O", 0.3402, 0.9056, 0.5457], ["O", 0.7551, 0.3042, 0.6761], ["O", 0.5509, 0.5289, 0.4886], ["O", 0.9723, 0.9918, 0.826], ["O", 0.3899, 0.3844, 0.4597], ["O", 0.2406, 0.4704, 0.8767], ["Ti", 0.1108, 0.4143, 0.7457], ["O", 0.971, 0.3163, 0.7308], ["O", 0.075, 0.0102, 0.4947], ["O", 0.7354, 0.0978, 0.5352], ["O", 0.7599, 0.6641, 0.5498], ["O", 0.4752, 0.4715, 0.9107], ["Ti", 0.9491, 0.4955, 0.6047], ["Al", 0.2756, 0.2995, 0.6616], ["O", 0.448, 0.0503, 0.8226], ["Al", 0.6806, 0.4269, 0.6549], ["O", 0.6178, 0.8828, 0.8344], ["O", 0.5365, 0.9322, 0.602], ["O", 0.2494, 0.9193, 0.7969], ["O", 0.7814, 0.3712, 0.4779], ["O", 0.485, 0.1154, 0.5556], ["Al", 0.7392, 0.6569, 0.8377], ["Al", 0.2591, 0.6432, 0.7133], ["O", 0.9873, 0.4173, 0.9068], ["O", 0.1946, 0.7695, 0.4953], ["O", 0.1574, 0.1857, 0.6414], ["O", 0.3418, 0.7035, 0.5945], ["Al", 0.0898, 0.0877, 0.8399], ["O", 0.7877, 0.0292, 0.619], ["O", 0.2003, 0.0483, 0.9581], ["Al", 0.5983, 0.1558, 0.5182], ["Al", 0.5651, 0.6891, 0.6729], ["Al", 0.8504, 0.7602, 0.5177], ["O", 0.308, 0.7773, 0.7385], ["O", 0.619, 0.1705, 0.6221], ["O", 0.3357, 0.0324, 0.732]]}, "definitions": "The barrier for holes is the channel's valence edge less the insulator's, and that for electrons is the insulator's conduction edge less the channel's. By our own rule, the glass's valence edge passes over one filled level for every 20 anions, which in oxides usually puts it 0.2 to 0.7 eV under the highest, and with nitrogen can put it further. Its conduction edge passes over up to as many empty levels that are spread over fewer than ten atoms.", "run_times": ["r²SCAN and HSE06 on the channel's crystal in our DFT code (8 atoms): 44 s on 16 vCPUs (Intel Xeon).", "melt, quench and vibrations of the glass with PET-MAD, 6 runs (114 atoms): 2,612 to 3,048 s each on 4 vCPUs (AMD EPYC).", "r²SCAN relaxation of the glass in our DFT code, 6 runs (114 atoms): 104 to 600 s each on 16 vCPUs (AMD EPYC, Intel Xeon).", "levels of the glass in our DFT code, once with HSE06 and twice with dielectric-dependent PBE0, 6 runs (114 atoms): 201 to 953 s each on 16 vCPUs (AMD EPYC).", "melt and quench of the insulator on the channel with PET-MAD, 10 runs (247 atoms): 846 to 2,100 s each on 16 vCPUs (AMD EPYC, Intel Xeon).", "r²SCAN relaxation of the stack in our DFT code, 10 runs (247 atoms): 188 to 564 s each on 16 vCPUs (AMD EPYC, Intel Xeon)."]}